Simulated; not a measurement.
{"formula": "Al2O3", "space_group": "C2/m", "property": "point defect", "of": {"defect": "O vacancy", "site": ["O", "4i", 0.1606, 0, 0.6089]}, "method": {"name": "DD-RSH-CAM supercell at one k-point, with the atoms relaxed from where r²SCAN left them after a search in PBEsol, and corrected for its size, with r²SCAN's changes of energy in a larger supercell of 190 atoms", "program": "VASP 6.6.1, with our DFT code for the band gap and the permittivities, and pydefect 0.10.1 for the correction", "known_error": "Seven anion vacancies' levels were 0.2 eV from measured ones on average; those tests had no larger supercell and no relaxation in the hybrid."}, "notes": ["Only the nearest neighbours are listed, so longer bonds may be left out. An element's sites are numbered in the order in which the structure lists them.", "In our tests on nine oxides of Zn, Cd or main-group metals, DD-RSH-CAM's gap was always wider than the measured one, by 0.7 eV on average. So this gap may be too wide, and levels may lie nearer one edge or both than is given.", "The remaining notes are on the crystal's structure and ground state.", "A real form can lie above another if it is made at high pressure or temperature. DFT can also misrank two forms, as r²SCAN puts rutile above anatase, and hcp Co above bcc.", "The gap in r²SCAN is typically 20 to 30% too narrow, by our tests."], "caution": "Some of these results are doubtful; see the notes after them.", "structure": {"cell": {"a": 11.809, "b": 2.91, "c": 5.62, "beta": 104.05}, "sites": [["Al", "4i", 0.0904, 0, 0.2957], ["Al", "4i", 0.342, 0, 0.1828], ["O", "4i", 0.1606, 0, 0.6089], ["O", "4i", 0.1735, 0, 0.067], ["O", "4i", 0.4952, 0, 0.7573]], "relaxed_in": "r²SCAN", "starting_structure": "a measured one from the Crystallography Open Database"}, "values": {"host_band_gap_eV": 8.69, "stable_charges": [2, 0], "further_charges_may_be_stable": true, "transition_levels": [{"charges": "+2/0", "above_valence_band_eV": 5.03, "below_conduction_band_eV": 3.67}]}, "ground_state": {"method": "r²SCAN", "program": "our DFT code", "energy_above_hull_meV_per_atom": 21, "magnetic_order": "none"}, "notes_on_the_results": {"notes": ["Charges from +2 to 0 were calculated, in a supercell of 100 atoms whose images lie 10.2 Å apart. There, at one mean-value k-point, away from Γ, VASP relaxed 30 defect structures with PBEsol, and then, with r²SCAN, the best at each charge that the defect held. A relaxation stops, often at its first step in the second functional, once it is predicted to gain under 4 meV more in the first or 8 meV in the second, and that gain is counted. One that runs out of steps may have up to 50 meV left. The size correction (after Kumagai and Oba) uses a static permittivity of 8.0 to 8.5 by axis. Each of three sites of O had its own search through the charges. The numbers here are for the site O1, on which the defect costs least in r²SCAN, to within 0.1 eV, in mid-gap.", "VASP then relaxed the perfect cell and three of the defect's structures in DD-RSH-CAM, on the same lattice. The perfect cell's atoms moved by up to 0.03 Å, which gained 0.08 eV, and the defect's structures were given the same moves beforehand. The valence-band top is the perfect cell's highest level, moved by r²SCAN's step from its k-point to the true top. The gap of 8.69 eV is DD-RSH-CAM's by our DFT code on r²SCAN's structure, plus the 0.02 eV by which relaxing widened it at the cell's k-point. DD-RSH-CAM's share of exact exchange falls from 100% at short range to 34% at long range, which is the inverse of the crystal's electronic permittivity, and is half way between at 0.3 Å.", "With r²SCAN, VASP also relaxed the states that are stable or nearly so in a larger supercell, of 190 atoms whose images lie 12.9 Å apart, and corrected them likewise. That changed their energies by +0.04 eV at +2, −0.01 eV at +1 and +0.01 eV at 0. DD-RSH-CAM wasn't run in that cell, and its energies at those charges are given the same changes.", "As the Fermi level rises through the gap, the defect's charge goes from +2 to 0. (+2/0) lies 5.03 eV above the valence-band top and 3.67 eV below the conduction-band bottom. It takes more than one electron at once (negative U), and there the charge +1 lies 0.11 eV higher. No negative state was found to be stable in the gap.", "Counting from the valence-band top, the study from r²SCAN's energies, in HSE06's gap of 6.6 eV, has (+2/0) at 3.48 eV. That puts (+2/0) 3.08 eV below HSE06's conduction-band bottom.", "At a charge of +2, one Al atom nearby moves 1.2 Å away from the site, and then has 3 O at 1.74 Å. At a charge of 0, its 3 nearest Al (at first 1.75 to 1.87 Å away) move about 0.05 Å inwards.", "The defect's own relaxation in DD-RSH-CAM gained 0.03 eV at +2, 0.05 eV at +1 and 0.03 eV at 0.", "The following capture's numbers are only for information, and aren't settled, since one of its two states isn't counted as stable. At a charge of 0 the defect can capture a hole from the valence-band top, which frees 4.92 eV. The atoms then move, by 2.1 amu^½ Å in mass-weighted distance, and give 1.74 eV to phonons, so the emission peaks at 3.18 eV. Of that relaxation, 0.46 eV is the correction for the cell's size, mostly for the ions' polarisation beyond it. The motion and its forces are only those within the cell. By the forces that set off that motion, the phonons' mean energy is 72 meV, and so the Huang–Rhys factor is 24. That makes the band 0.84 eV wide at half its height in the cold, and 0.89 eV at 300 K. The two states' parabolas cross 1.4 eV up, which is the classical barrier to capture without light. Any error in DD-RSH-CAM's gap passes into these energies. This capture is at the level (+1/0), 4.92 eV above the valence-band top and 3.77 eV below the conduction-band bottom. That isn't among the levels above, since the state at a charge of +1 misses being stable by 0.11 eV where it comes nearest. In that state, with one unpaired electron and 32% of the atoms' spin on one Al, its 3 nearest Al (at first 1.75 to 1.87 Å away) move about 0.2 Å outwards.", "No run was made at a negative charge, since the search stops where PBEsol shows no level of the defect's own for more electrons, so such a state isn't ruled out.", "The levels on the other sites are only for information, and are from r²SCAN's energies in the first supercell, counted from HSE06's valence-band top. On O2 it costs 0.16 eV more in mid-gap, and has (+2/0) at 3.53 eV. On O3 it costs 0.11 eV more in mid-gap, and has (+2/0) at 2.92 eV; (0/−1) at 6.55 eV. Another site is within 0.1 eV of the cheapest somewhere in the gap, and its donor level may differ from the reported site's by over 0.25 eV, so the real crystal may have both sites' levels.", "The remaining notes are on the crystal's structure and ground state.", "The crystal lies 21 meV per atom above another structure of this formula, a measured one (COD 2300448) in space group R-3c."]}, "run_times": {"this_property": ["Our DFT code, r²SCAN DFPT permittivity and Born charges with their ground state (10 atoms, 96 k-points, further k-points of its own for the field's response): 11 s on 4 vCPUs (Intel Xeon 6975P-C).", "Our DFT code, RPA@r²SCAN dielectric matrix at one q-point with its ground state (10 atoms, 6 k-points, 841 empty bands, 150 eV screening cutoff): 10 s on 4 vCPUs (AMD EPYC).", "Our DFT code, DD-RSH-CAM single point (10 atoms, 80 k-points): 19 s on 16 vCPUs (Intel Xeon).", "Our DFT code, DD-RSH-CAM's screened stand-in single point with band energies (10 atoms, 80 k-points, bands at 3 k-points): 31 s on 16 vCPUs (AMD EPYC).", "Our DFT code, r²SCAN single point (10 atoms, 96 k-points): 4 s on 4 vCPUs (AMD EPYC 9R45).", "Our DFT code, HSE06 single point with band energies (10 atoms, 80 k-points, bands at 3 k-points): 26 s on 16 vCPUs (AMD EPYC).", "Our DFT code, r²SCAN single point with band energies (10 atoms, 200 k-points, bands at 4 k-points): 7 s on 4 vCPUs (AMD EPYC).", "Our DFT code, r²SCAN DFPT Γ-point phonons, permittivity and Born charges with their ground state (10 atoms, 96 k-points, further k-points of its own for the field's response): 26 s on 4 vCPUs (Intel Xeon 6975P-C).", "pydefect, finite-size charge corrections, 32 runs: 2 to 3 s each on 4 vCPUs (AMD EPYC), summing to 73 s.", "Its runs, timed or not, include those on the perfect crystal, and the semilocal search for the defect's structures."]}}